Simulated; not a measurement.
{"property": "formation energy and charge levels of a defect in a 2D semiconductor or insulator", "host": "monolayer MoS₂ (2H) under 2% biaxial compression", "formula": "MoS2", "defect": "an adatom of H", "symbol": "H_ad", "series": ["Adatoms on monolayer MoS₂ under 2% biaxial compression, with what is put in changing", "H_ad in monolayer MoS₂, with the biaxial strain changing"], "method": "Plane-wave PAW DFT in our DFT code, on a free-standing monolayer that repeats only in its plane, with no symmetry and no vibrations. r²SCAN+rVV10 made 88 rough relaxations in a cell of 48 sites at one k-point, from different sites, remade bonds, random moves and net spins, and from the lowest neutral shapes among 120 relaxations in the learned potential PET-MAD and in another. r²SCAN+rVV10 relaxed the lowest few at each charge in the main cell of 108 sites at Γ, and HSE06, which has no dispersion here, relaxed the lowest few of those, and each charge's shape at the next. r²SCAN+rVV10 also tried HSE06's lowest. rev-vdW-DF2 relaxed only r²SCAN+rVV10's lowest, or failing that HSE06's. Each of these three functionals has its own lattice, which is strained and held. Forces were brought under 0.025 eV/Å. The charges from −2 to +2 were tried. The screened hybrid is a single point on HSE06's structure. It is r²SCAN with a share of exact exchange that follows the sheet's calculated screening, from 6% at short range to 100% at long range. Spin–orbit coupling is only in the values that name it, which are single points with any moment along the normal. Each listed charge's lowest state in the main cell was tested by our DFT code's search for lower electronic states. A charged cell is corrected to a lone defect by our own form of the dielectric-slab correction (after Komsa and others, Phys. Rev. X 4, 031044), with r²SCAN+rVV10's static polarisabilities and the far atoms' potentials.", "lab_check_and_known_error": "This kind missed its lab check for levels, sites and ionisation energies, and passed it for the type of doping. The levels were measured by tunnelling in Mo and W dichalcogenides on substrates, while these sheets are free, and are themselves uncertain by 0.1 to 0.35 eV. With spin–orbit shifts added, HSE06's one-electron levels missed 21 measured depths by 0.30 eV on average (14% of the gap, against a mark of 10%), mostly by being shallower, and ordered 87% of clearly different pairs rightly. Its charge transition levels missed 12 by 0.29 eV (15%), the screened hybrid's by 0.27 (14%), and both ordered only 55% rightly. HSE06 had the measured type of doping in 24 of 26 cases, and the site, shape or spin in 10 of 14, some of them measured on thicker crystals, and two hosts' ionisation energies missed by 3% on average. Before doubtful measurements were set aside those were 25 of 29, 10 of 15 and, for three hosts, 6%. No formation energy was checked against a measurement. In r²SCAN+rVV10, and mostly in Mo and W dichalcogenides, a cell about twice as large moved formation energies and levels by 0.02 eV on average (under 1% of the mean energy or gap), though a shallow carrier's can move by 0.2. In that functional VASP repeated 49 formation energies to 0.02 eV on average (0.7% of their mean size), and 99 levels to under 0.01 eV (0.3% of the gap). In 59 cases from across this kind, a search with three times the starts found an HSE06 state that was over 0.1 eV lower (4% of a typical gap) at 10 of 195 charges, by up to 0.85 eV, though at none in a Mo or W dichalcogenide.", "definitions": "A defect counts as named while its guests stay near their sites and no other atom leaves its own by most of a bond. Other defects of the same atoms, such as swaps, weren't searched in full. Charge transition levels are thermodynamic, between the lowest shapes and spins found at each charge, and include the weakly screened energy of charging a sheet in vacuum. Of the band gaps, only the screened hybrid's and G₀W₀'s have that energy too, so a level just beyond another method's edge (a negative depth) can be inside a free sheet's gap. The screened hybrid's depths can be a few tenths of an eV too large, as its gap is mostly wider than G₀W₀'s and lacks spin–orbit coupling. A substrate or a dielectric would narrow the gap, and make donors and acceptors shallower. A carrier spreads over the cell if its mean weight on the outer half of the atoms is over 60% of that on all. A charge that is only such a carrier isn't counted, and a method that doesn't hold a charge has no value for its levels. A defect that is positive at mid-gap acts as a donor, and one that is negative as an acceptor, while a neutral one may still be a deep trap. There two charges are given where a level lies within 0.1 eV, and a neutral defect's spread carrier counts as given up. The screening length is 2π times the in-plane polarisability. One-electron levels are Kohn–Sham eigenvalues above that method's valence band, aligned by the far atoms with no charge correction. They're among the ten bands on either side of the last filled one, less those that spread over the cell. Without spin or spin–orbit coupling each holds two electrons. HSE06's solid reservoirs have r²SCAN+rVV10's cells, which are scaled to its own minimum unless they hold layers, chains or molecules. In a limit that is rich in one of the host's elements, the monolayer sets the other's, and no further compound is considered. A method in which the monolayer is unstable against its elements has no such limits. Heights count from the bent sheet, and nearest atoms are in Å from the defect's middle, with z along the normal. Moments are Hirshfeld's. A small v is a vacancy.", "notes": ["At the charge +2, r²SCAN+rVV10 didn't hold a further hole at the defect.", "At the charge -2, r²SCAN+rVV10 didn't hold a further electron at the defect."], "host_values": {"lattice_constants_Å": {"HSE06": [3.087], "r²SCAN+rVV10": [3.109], "rev-vdW-DF2": [3.107]}, "bonds_in_HSE06_Å": {"Mo–S": [2.37]}, "band_gap_eV": {"HSE06": 2.5, "screened hybrid": 3.01, "r²SCAN+rVV10": 2.03, "rev-vdW-DF2": 1.81, "r²SCAN+rVV10 with spin–orbit coupling": 1.92}, "valence_band_from_the_vacuum_eV": {"HSE06": -6.28, "screened hybrid": -6.58, "r²SCAN+rVV10": -6.1, "rev-vdW-DF2": -6.07, "r²SCAN+rVV10 with spin–orbit coupling": -6.03}, "static_screening_length_in_r²SCAN+rVV10_Å": 41.1, "formation_energy_eV_per_formula_unit": {"HSE06": -2.88, "r²SCAN+rVV10": -2.73, "rev-vdW-DF2": -2.64}}, "formation_energy_when_neutral_eV": {"from H₂ gas": {"HSE06": 1.68, "r²SCAN+rVV10": 1.63, "rev-vdW-DF2": 1.67}}, "energy_released_as_the_free_neutral_atom_joins_the_sheet_eV": {"HSE06": 0.59, "r²SCAN+rVV10": 0.7, "rev-vdW-DF2": 0.76}, "charge_with_the_Fermi_level_at_mid_gap": {"HSE06": "+1 or 0", "screened hybrid": "+1 or 0", "r²SCAN+rVV10": "+1 or 0", "rev-vdW-DF2": "+1 or 0"}, "charges_stable_within_the_gap": {"HSE06": [1, 0, -1], "screened hybrid": [1, 0, -1]}, "charge_transition_levels": [{"transition": "(+1/0)", "from_the_vacuum_eV": {"HSE06": -5.04, "screened hybrid": -5.1, "r²SCAN+rVV10": -5.11, "rev-vdW-DF2": -5.17, "r²SCAN+rVV10 with spin–orbit coupling": -5.11}, "above_the_valence_band_eV": {"HSE06": 1.24, "screened hybrid": 1.47, "r²SCAN+rVV10": 0.99, "rev-vdW-DF2": 0.89, "r²SCAN+rVV10 with spin–orbit coupling": 0.92}, "below_the_conduction_band_eV": {"HSE06": 1.26, "screened hybrid": 1.54, "r²SCAN+rVV10": 1.04, "rev-vdW-DF2": 0.92, "r²SCAN+rVV10 with spin–orbit coupling": 1.0}}, {"transition": "(0/-1)", "from_the_vacuum_eV": {"HSE06": -4.2, "screened hybrid": -4.23, "r²SCAN+rVV10": -4.29, "rev-vdW-DF2": -4.48, "r²SCAN+rVV10 with spin–orbit coupling": -4.29}, "above_the_valence_band_eV": {"HSE06": 2.08, "screened hybrid": 2.34, "r²SCAN+rVV10": 1.82, "rev-vdW-DF2": 1.59, "r²SCAN+rVV10 with spin–orbit coupling": 1.74}, "below_the_conduction_band_eV": {"HSE06": 0.42, "screened hybrid": 0.67, "r²SCAN+rVV10": 0.21, "rev-vdW-DF2": 0.22, "r²SCAN+rVV10 with spin–orbit coupling": 0.18}}], "agreement_of_the_methods": "HSE06, r²SCAN+rVV10 and rev-vdW-DF2 agree on the sign of the formation energy from the elements, and span 0.05 eV, or 3% of the largest. HSE06, screened hybrid, r²SCAN+rVV10 and rev-vdW-DF2 agree on its charge at mid-gap, though a level lies close to there. From the vacuum, the 4 functionals' (+1/0) levels span 0.13 eV, or 5% of HSE06's gap. From the vacuum, the 4 functionals' (0/-1) levels span 0.28 eV, or 11% of HSE06's gap.", "states": [{"charge": 1, "method": "HSE06", "net_spin_μB": 0, "structure": "One H lies 1.26 Å beyond the sheet's outer plane of atoms, in line with a site of S along the normal, with 1 S at 1.35 Å.", "Bader_charges_e": ["H +0.11"], "one_electron_levels_in_the_gap_eV": {"HSE06": ["2.26: empty, 47% on Mo, 46% on S, 7% on H", "2.37 (×2): empty, 61% on Mo, 38% on S"], "r²SCAN+rVV10 with spin–orbit coupling": ["1.71 (×2): empty", "1.80 (×2): empty", "1.84 (×4): empty"]}, "charge_correction_eV": 0.84, "nearest_atoms": ["H 0.00 0.00 2.85", "S 0.00 0.00 1.50", "S -3.11 0.00 1.59", "Mo -1.58 0.91 0.03", "S -1.56 -2.70 1.59", "S -1.55 2.70 1.59", "Mo 1.59 0.91 0.03", "Mo 0.00 -1.83 0.03", "S 1.56 2.70 1.59", "S 1.56 -2.70 1.59", "S 3.12 0.00 1.59"]}, {"charge": 0, "method": "HSE06", "net_spin_μB": 1, "structure": "One H lies 1.11 Å beyond the sheet's outer plane of atoms, leaning from its nearest atom, with 1 S at 1.39 Å.", "largest_moments_μB": ["Mo 0.60", "S 0.12", "H 0.08"], "Bader_charges_e": ["H +0.03"], "one_electron_levels_in_the_gap_eV": {"HSE06": ["0.68: up, filled, 54% on Mo, 37% on S, 9% on H", "2.02: down, empty, 53% on Mo, 39% on S, 9% on H"], "r²SCAN+rVV10 with spin–orbit coupling": ["0.74: filled", "1.49: empty"]}, "nearest_atoms": ["H 0.00 0.00 2.72", "S -0.88 0.51 1.78", "S 2.15 0.56 1.61", "S 0.59 -2.14 1.61", "Mo 0.58 1.44 0.08", "Mo -0.96 -1.22 0.08", "S 0.57 3.26 1.61", "S -2.54 -2.12 1.61", "Mo 2.12 -1.23 0.03"]}, {"charge": -1, "method": "HSE06", "net_spin_μB": 0, "structure": "One H lies 1.12 Å beyond the sheet's outer plane of atoms, leaning from its nearest atom, with 1 S at 1.41 Å.", "Bader_charges_e": ["H -0.05"], "one_electron_levels_in_the_gap_eV": {"HSE06": ["1.32: filled, 57% on Mo, 36% on S, 8% on H"], "r²SCAN+rVV10 with spin–orbit coupling": ["1.23 (×2): filled"]}, "charge_correction_eV": 0.79, "nearest_atoms": ["H 0.00 0.00 2.74", "S -0.96 0.55 1.86", "S 2.02 0.63 1.62", "S 0.46 -2.06 1.62", "Mo 0.42 1.50 0.10", "Mo -1.08 -1.12 0.10", "Mo 2.00 -1.15 0.05", "S 0.42 3.33 1.60", "S -2.68 -2.03 1.60"]}], "lowest_neutral_shapes_of_the_search": [{"method": "r²SCAN+rVV10, roughly, in the small cell", "above_the_lowest_eV": 0.0, "net_spin_μB": 1, "structure": "One H lies 1.11 Å beyond the sheet's outer plane of atoms, leaning from its nearest atom, with 1 S at 1.40 Å."}, {"method": "r²SCAN+rVV10, roughly, in the small cell", "above_the_lowest_eV": 0.36, "net_spin_μB": 1, "structure": "One H lies 0.54 Å beyond the sheet's outer plane of atoms, leaning from its nearest atom, with 1 S at 1.36 Å. Of the host's atoms, these have drawn apart: Mo–S from 2.39 to 2.96 Å."}], "run_times": ["r²SCAN+rVV10 single point in our DFT code (48 atoms): 12 s on 4 vCPUs (AMD EPYC).", "r²SCAN+rVV10 rough relaxations of the search, up to eight in turn, in our DFT code, 18 runs (49 atoms): 46 to 3,858 s each on 4 vCPUs (AMD EPYC, Intel Xeon).", "relaxations with a learned potential, and not DFT (49 atoms): 14 s on one shared H100.", "relaxations with the learned potential PET-MAD, and not DFT (49 atoms): 132 s on 16 vCPUs (AMD EPYC).", "r²SCAN+rVV10 single point in our DFT code, 5 runs (108 to 109 atoms): 46 to 112 s each on 16 vCPUs (AMD EPYC, Intel Xeon).", "r²SCAN+rVV10 relaxation in our DFT code, 12 runs (109 atoms): 82 to 1,076 s each on 16 vCPUs (AMD EPYC, Intel Xeon).", "HSE06 single point in our DFT code (108 atoms): 137 s on 16 vCPUs (AMD EPYC).", "HSE06 relaxation in our DFT code, 7 runs (109 atoms): 14 to 31 s each on one H100.", "HSE06 search for a lower electronic state in our DFT code, 3 runs (109 atoms): 40 to 55 s each on one H100.", "r²SCAN+rVV10 search for a lower electronic state in our DFT code, 3 runs (109 atoms): 245 to 1,813 s each on 16 vCPUs (Intel Xeon).", "screened hybrid single point in our DFT code (108 atoms): 1,983 s on 16 vCPUs (Intel Xeon).", "screened hybrid single point with a search for a lower electronic state in our DFT code, 3 runs (109 atoms): 33 to 81 s each on one H100.", "rev-vdW-DF2 single point in our DFT code (108 atoms): 53 s on 16 vCPUs (Intel Xeon).", "rev-vdW-DF2 relaxation with a search for a lower electronic state in our DFT code, 3 runs (109 atoms): 85 to 229 s each on 16 vCPUs (AMD EPYC, Intel Xeon).", "r²SCAN+rVV10 spin–orbit single point in our DFT code (108 atoms): 14 s on one H100.", "r²SCAN+rVV10 spin–orbit single point with a search for a lower electronic state in our DFT code, 3 runs (109 atoms): 19 to 32 s each on one H100."]}